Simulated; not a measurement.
{"formula": "LaGaO3", "space_group": "Pnma", "property": "how the gap and the moments change with volume and pressure", "method": {"name": "a calculation under pressure, starting from the crystal as relaxed in rev-vdW-DF2", "program": "VASP 6.6.1", "run_in": "rev-vdW-DF2", "as_run": ["VASP calculated the response to pressure, in rev-vdW-DF2."], "in_general": "The crystal is held at 2% less and more volume, or 1% if its gap is narrow, with its shape and atoms relaxed, in the ground state's own method and magnetic order. The gap is that method's own, and not a hybrid's. No slope counts where the two sides differ widely, as when another band edge or spin state takes over. Our DFT code or VASP gives each cell's forces, stress, moments and levels. Our DFT code relaxes the atoms, and our own scripts do so for VASP, whose stress they correct for its cutoff. They also choose the cells and take differences."}, "structure": {"cell": {"a": 5.535, "b": 7.827, "c": 5.538}, "sites": [["La", "4c", 0.0291, 0.25, 0.4936], ["Ga", "4a", 0, 0, 0], ["O", "4c", -0.0125, 0.25, 0.9265], ["O", "8d", 0.2179, 0.5395, 0.7186]], "relaxed_in": "rev-vdW-DF2", "starting_structure": "a measured one from the Crystallography Open Database"}, "values": {"gap's_slope_with_the_logarithm_of_the_volume_in_eV": -10.29, "gap's_slope_with_pressure_in_meV_per_GPa": 63.1, "least_direct_gap's_slope_with_the_logarithm_of_the_volume_in_eV": -10.49, "growth_of_the_moments_for_1%_more_volume_in_%": null, "bulk_modulus_under_hydrostatic_pressure_in_GPa": 163}, "notes_on_the_results": {"notes": ["VASP calculated the response to pressure, in rev-vdW-DF2.", "Under pressure: with 2% less and more volume (steps of 0.02 in ln V), and the shape and atoms relaxed, the pressure changes by +3.41 and −3.11 GPa, which is a bulk modulus of 163 GPa. Each 1% of volume changes a by 0.41%, b by 0.34% and c by 0.24%.", "The rev-vdW-DF2 gap changes by +207 meV when squeezed and by −205 meV when stretched, so dE/d ln V is −10.29 eV and dE/dP is 63.1 meV per GPa.", "The least direct gap changes by +212 meV when squeezed and by −208 meV when stretched, so its dE/d ln V is −10.49 eV and its dE/dP is 64.3 meV per GPa."]}, "run_times": {"this_calculation": ["The learned potential PET-OMat, finite-difference Hessian to precondition DFT's relaxation, 6 runs (20 atoms): 8 to 11 s each on 4 vCPUs (Intel Xeon), summing to 59 s.", "VASP, rev-vdW-DF2 relaxation in a fixed cell, 6 runs (20 atoms, 150 k-points): from 4.4 min (2 steps) to 17 min (6 steps) on 32 vCPUs, summing to 47 min.", "VASP, rev-vdW-DF2 single point with band energies, 3 runs (20 atoms, 36 k-points): from 2.1 min (bands at 41 k-points) to 3.6 min (bands at 45 k-points) on 32 vCPUs, summing to 8.6 min.", "Together these used 30 vCPU-hours."]}}